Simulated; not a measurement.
{"title": "Later ligand exchange, on amorphous SiO₂ with 4.1 OH per nm²: first GeF₄ binds at O–H and loses F as HF; and in this step the grafted group loses F as HF to another O–H", "sort": "later ligand exchange", "process": "Steps of this sort occur in a precursor's half-cycle of atomic layer deposition. These molecules and this surface are one of many combinations that were calculated for comparison, and need not be a working process.", "equation": "O–H* + O–GeF₃* → (O)₂GeF₂* + HF", "notation": "A star marks what is bound to the surface. The atoms before a grafted atom count the surface's hydrogens that its ligands have taken, and it may be bonded to more.", "surface": "amorphous SiO₂ with 4.1 OH per nm², carrying the product of O–H* + GeF₄ → O–GeF₃* + HF. Its Ge atom is bonded to one O and one OH of the face's own", "molecules": ["GeF₄, germanium tetrafluoride", "HF, hydrogen fluoride"], "series": [{"series": "on amorphous SiO₂ with 4.1 OH per nm²: first MF₄ binds at O–H and loses F as HF; and in this step the grafted group loses F as HF to another O–H", "what_changes": "the central atom M", "here": "Ge"}, {"series": "on amorphous SiO₂ with 4.1 OH per nm²: first GeL₄ binds at O–H and loses L as HL; and in this step the grafted group loses L as HL to another O–H", "what_changes": "the ligand L", "here": "F"}], "method": {"slab": "The slab was cut from a glass that the learned potential PET-MAD-S 1.6 quenched from the melt, and that r²SCAN+rVV10 relaxed to zero stress. Its lower part is held, and the cut bonds there are capped with H or OH. That potential chose which silanols to condense, and annealed the top, and r²SCAN+rVV10 then chose among several forms. This is one patch of 1.5 nm² of one glass, whose sites differ from each other and from other patches'. It has strained small rings, and hollows about 5 Å deep. The first exchange was kept to silanols with another Si's within 3.2 Å, so that a second is in reach. For this record DFT relaxed all but the 34 held atoms of the slab's 104 (GeSi₂₉H₁₁O₆₀F₃), in a periodic cell of 12.05 by 12.04 Å at 91° (1.45 nm²) that is 25 Å high.", "dft": "Plane-wave PAW DFT in our DFT code, with a cutoff of 570 eV (around which the plane waves fade out), the Γ point alone, Gaussian smearing of 0.01 eV and a dipole correction. Each gas is one molecule in a box, at the same cutoff. Structures were converged on r²SCAN+rVV10's own forces, to 0.03 eV/Å unless a doubt says otherwise, by our optimiser, in which a learned potential only chooses the next point. Each energy is then a single point with a search for lower electronic states, magnetic ones included. The values in HSE06-D3(BJ), rev-vdW-DF2, RPBE and ωB97M-V are such single points on r²SCAN+rVV10's structures, and not those methods' own minima or saddles. RPBE has no dispersion term, so can put a state that dispersion binds, as it does a large adsorbed molecule, far too high.", "search": "Paths were searched with the potential PET-MAD (PET-MAD-S 1.6, learned from r²SCAN without spin), with D3(BJ) added. From 12 choices of reacting atoms it relaxed 211 poses with the bonds half made, tried to climb from 32 of them to saddles, and drove the bonds from 20 other starts, and found 45 paths, repeats included. The choices were of these sorts: at an OH bonded to one Ge and one Si, with that group's own hydrogen; at an OH bonded to one Si, with that group's own hydrogen. A second learned potential made 157 further searches for saddles. The path that is given began as the second potential's proposal. 6 of the lowest paths were then tried in DFT. The record gives one that runs downhill from the gas if there is one, and otherwise the lowest, preferring those without side reactions. Each saddle has a negative curvature in DFT, and was followed down on both sides. A lower path, or another reaction altogether, may exist.", "clusters": "A value “on a cluster” is the slab's in ωB97M-V, plus the named method's less ωB97M-V's on H5F3GeO2Si, which is cut from each structure around the reacting atoms, with H on its 4 cut bonds. A gas is its own cluster. Those runs are our DFT code's, all-electron and scalar-relativistic, with the functionals in x2c-TZVPPall with added diffuse functions, and with no counterpoise correction. CCSD(T) is on restricted Hartree–Fock orbitals, with a frozen core and frozen natural orbitals, in x2c-TZVPPall, and MP2 adds the step to x2c-QZVPPall with diffuse functions, without extrapolating. Whatever the cluster leaves out, such as most of a molecule's binding by dispersion, stays the hybrid's. As a test of the cut, the change from r²SCAN+rVV10 to ωB97M-V in the barrier differs by 0.00 eV between cluster and slab, or 0% of that value.", "zero_point_terms": "They are harmonic, from the vibrations of 8 atoms at and around the reacting bonds, with all the others held. Each is for r²SCAN+rVV10's own states, and needn't suit a method whose value is between others.", "warnings": "The optimiser's points go through the program's interface for dynamics, which can warn of a trajectory's energy whenever the search jumps to an unrelated structure. A real change of electronic state at a given structure shows against its single point, and is then listed as a doubt."}, "known_errors": ["This sort of step missed our check against measurements. Against 4 measured apparent activation energies, of silanes with silica's OH and of water with Al–CH₃, with zero-point terms added, r²SCAN+rVV10 was off by 0.27 eV on average (31% of their mean size), and too low in 2. On the same structures the error was 0.26 eV (30%) in HSE06-D3(BJ), 0.28 eV (33%) in rev-vdW-DF2, 0.48 eV (56%) in RPBE. Of 5 differences over 0.3 eV between those cases, r²SCAN+rVV10 had the right sign in 3, and was off by 0.45 eV (55%) on average. One reference was measured in supercritical CO₂, and one is our slope through two measured rates. No barrier of a metal precursor, or on a nitride, was checked. As a rough test of energies, one molecule's ligand exchanges in r²SCAN+rVV10 released this share of a whole cycle's measured heat, which includes the film's condensation: 72% for Al₂O₃.", "In 97 random steps of this kind, searched with one potential, a second search with twice the tries found a path more than 0.1 eV lower, or one with no barrier, in 16, where barriers averaged 0.9 eV. Three slower ones hadn't ended, and neither search can find a mechanism that wasn't among its routes.", "On our structures, mostly of non-metals, VASP's single points repeated 133 of r²SCAN+rVV10's barriers to 0.008 eV on average (1% of their mean size), and 159 reaction energies to 0.012 eV (1%). A finer k-mesh moved such values by under 0.01 eV on average (under 1%), and by 0.17 eV at most.", "Energies are electronic ones, extrapolated to no smearing, with no zero-point, thermal or entropy terms and no spin–orbit coupling. They hold for this slab and coverage, and the slab's size wasn't varied for this case."], "reacting_bonds": {"site_and_mechanism": "at an OH bonded to one Ge and one Si, with that group's own hydrogen", "bonds_to_form": ["H97–F102"], "bonds_to_break": ["O98–H97", "Ge101–F102"]}, "outcome": "One saddle was found on the path.", "values": [{"quantity": "barrier", "definition": "The energy of the saddle less that of the surface before the step.", "eV": {"r²SCAN+rVV10": 0.94, "CCSD(T) on a cluster": 1.08, "HSE06-D3(BJ)": 0.95, "rev-vdW-DF2": 0.87, "RPBE": 0.96, "ωB97M-V": 1.04}, "agreement": "The slab's 4 methods with dispersion span 0.17 eV, or 18% of r²SCAN+rVV10's value.", "zero_point_term_to_add_eV": {"r²SCAN+rVV10": -0.1}}, {"quantity": "reverse barrier", "definition": "The energy of the saddle less that of the path's end.", "eV": {"r²SCAN+rVV10": 0.47, "CCSD(T) on a cluster": 0.72, "HSE06-D3(BJ)": 0.57, "rev-vdW-DF2": 0.45, "RPBE": 0.6, "ωB97M-V": 0.62}, "agreement": "The slab's 4 methods with dispersion span 0.17 eV, or 36% of r²SCAN+rVV10's value.", "zero_point_term_to_add_eV": {"r²SCAN+rVV10": -0.05}}, {"quantity": "reaction energy", "definition": "The energy of the products apart less that of the surface before the step. It's negative where the step releases energy. The surface after was relaxed from this path's end, and may not be in its lowest form.", "eV": {"r²SCAN+rVV10": 0.7, "CCSD(T) on a cluster": 0.5, "HSE06-D3(BJ)": 0.52, "rev-vdW-DF2": 0.56, "RPBE": 0.28, "ωB97M-V": 0.62}, "agreement": "The slab's 4 methods with dispersion agree on the sign, and span 0.18 eV, or 26% of r²SCAN+rVV10's value. RPBE, without dispersion, has the same sign as r²SCAN+rVV10.", "zero_point_term_to_add_eV": {"r²SCAN+rVV10": -0.1}}, {"quantity": "reaction energy before anything leaves", "definition": "The energy of the path's end less that of the surface before the step.", "eV": {"r²SCAN+rVV10": 0.47, "CCSD(T) on a cluster": 0.36, "HSE06-D3(BJ)": 0.38, "rev-vdW-DF2": 0.42, "RPBE": 0.36, "ωB97M-V": 0.42}, "agreement": "The slab's 4 methods with dispersion agree on the sign, and span 0.09 eV, or 19% of r²SCAN+rVV10's value. RPBE, without dispersion, has the same sign as r²SCAN+rVV10.", "zero_point_term_to_add_eV": {"r²SCAN+rVV10": -0.05}}, {"quantity": "desorption energy of what leaves", "definition": "The energy of the products apart less that of the path's end. It includes the surface's relaxation afterwards, and no barrier to it was searched for.", "eV": {"r²SCAN+rVV10": 0.23, "CCSD(T) on a cluster": 0.15, "HSE06-D3(BJ)": 0.13, "rev-vdW-DF2": 0.14, "RPBE": -0.08, "ωB97M-V": 0.19}, "agreement": "The slab's 4 methods with dispersion agree on the sign, and span 0.10 eV, or 43% of r²SCAN+rVV10's value. RPBE, without dispersion, has the opposite sign to r²SCAN+rVV10.", "zero_point_term_to_add_eV": {"r²SCAN+rVV10": -0.05}}], "rate_constants": {"about": "log₁₀ of rates in s⁻¹ over one saddle at one site, by harmonic transition-state theory. Each takes its method's energies, and r²SCAN+rVV10's quantum vibrations of the atoms that the zero-point terms cover, with those under 50 cm⁻¹ raised to that. The spread is that of the methods with dispersion. It isn't the whole error, since tunnelling, other paths, anharmonic motion and the other atoms' entropy are left out. None is given where a barrier is too low for the theory, or from a molecule that the method binds by under 3kT. They haven't been checked against measurements, and aren't rates of growth or etching.", "tables": [{"of": "From the surface before the step over the saddle.", "rates": [{"celsius": 100, "log10_per_second": {"r²SCAN+rVV10": 1.2, "CCSD(T) on a cluster": -0.7, "HSE06-D3(BJ)": 1.0, "rev-vdW-DF2": 2.1, "RPBE": 0.9, "ωB97M-V": -0.2}, "spread_in_decades": 2.8}, {"celsius": 200, "log10_per_second": {"r²SCAN+rVV10": 3.6, "CCSD(T) on a cluster": 2.1, "HSE06-D3(BJ)": 3.4, "rev-vdW-DF2": 4.3, "RPBE": 3.3, "ωB97M-V": 2.5}, "spread_in_decades": 2.2}, {"celsius": 300, "log10_per_second": {"r²SCAN+rVV10": 5.1, "CCSD(T) on a cluster": 3.9, "HSE06-D3(BJ)": 5.0, "rev-vdW-DF2": 5.7, "RPBE": 4.9, "ωB97M-V": 4.2}, "spread_in_decades": 1.8}, {"celsius": 400, "log10_per_second": {"r²SCAN+rVV10": 6.2, "CCSD(T) on a cluster": 5.2, "HSE06-D3(BJ)": 6.1, "rev-vdW-DF2": 6.7, "RPBE": 6.0, "ωB97M-V": 5.4}, "spread_in_decades": 1.5}]}, {"of": "Backwards from the path's end over the saddle. The molecule can desorb instead, so this doesn't rank gases by how readily they react.", "rates": [{"celsius": 100, "log10_per_second": {"r²SCAN+rVV10": 6.0, "CCSD(T) on a cluster": null, "HSE06-D3(BJ)": null, "rev-vdW-DF2": null, "RPBE": null, "ωB97M-V": 3.9}}, {"celsius": 200, "log10_per_second": {"r²SCAN+rVV10": 7.1, "CCSD(T) on a cluster": null, "HSE06-D3(BJ)": null, "rev-vdW-DF2": null, "RPBE": null, "ωB97M-V": 5.4}}, {"celsius": 300, "log10_per_second": {"r²SCAN+rVV10": 7.8, "CCSD(T) on a cluster": null, "HSE06-D3(BJ)": null, "rev-vdW-DF2": null, "RPBE": null, "ωB97M-V": null}}, {"celsius": 400, "log10_per_second": {"r²SCAN+rVV10": 8.3, "CCSD(T) on a cluster": null, "HSE06-D3(BJ)": null, "rev-vdW-DF2": null, "RPBE": null, "ωB97M-V": null}}]}]}, "notes": ["A separate search over sites and conformers found no product of this equation alone that lies more than 0.05 eV below this path's."], "states": {"about": "All of these are r²SCAN+rVV10's, unless a key names another method. An atom's number is its place in the cell, and a bonded neighbour is any atom within about 1.3 times the sum of the covalent radii, which at a saddle can be a mere contact. Energies count from the surface before the step, with any arriving gas far away. An imaginary wavenumber is from DFT's curvature along a direction that the optimiser's model gave, so its size is a lower limit. Stiff vibrations are the harmonic ones above 1300 cm⁻¹, of the atoms around the reacting bonds alone. A slab's gap and edges are those of the whole thin slab at its k-points, surface states and underside included, so they aren't the material's own. Where a molecule has no bound empty level, its LUMO is a state of its box. The dipole is the whole cell's, and is positive where its positive end is on top.", "in_order": [{"state": "the surface before the step", "is": "a minimum", "energy_eV": 0.0, "lengths_Å": {"H97–F102": 2.37, "O98–H97": 0.96, "Ge101–F102": 1.71}, "stiff_vibrations_per_cm": [3812], "bonded_neighbours_Å": {"H97": "O98 0.96", "O98": "H97 0.96, Si74 1.66, Ge101 2.15", "Ge101": "F102 1.71, F103 1.72, F104 1.74, O96 1.72, O98 2.15", "F102": "Ge101 1.71"}, "bader_charges_e": {"H97": 0.65, "O98": -1.42, "Ge101": 2.71, "F102": -0.7}, "gap_eV": {"r²SCAN+rVV10": 6.09, "HSE06-D3(BJ)": 7.28}, "band_edges_from_the_vacuum_eV": {"r²SCAN+rVV10": {"highest_filled": -8.44, "lowest_empty": -2.34}, "HSE06-D3(BJ)": {"highest_filled": -9.37, "lowest_empty": -2.08}}, "dipole_e_Å": -0.63}, {"state": "the path's start", "is": "a minimum", "energy_eV": 0.0, "lengths_Å": {"H97–F102": 2.38, "O98–H97": 0.96, "Ge101–F102": 1.71}}, {"state": "the saddle", "is": "a saddle", "energy_eV": 0.94, "lengths_Å": {"H97–F102": 1.19, "O98–H97": 1.19, "Ge101–F102": 1.96}, "angles_deg": {"O98–H97–F102": 134, "Ge101–F102–H97": 76}, "imaginary_wavenumber_per_cm": 753, "stiff_vibrations_per_cm": [1898], "bonded_neighbours_Å": {"H97": "O98 1.19, F102 1.19", "O98": "H97 1.19, Si74 1.66, Ge101 1.85", "Ge101": "F104 1.69, F103 1.76, F102 1.96, O96 1.70, O98 1.85", "F102": "H97 1.19, Ge101 1.96"}, "bader_charges_e": {"H97": 0.68, "O98": -1.45, "Ge101": 2.69, "F102": -0.71}, "gap_eV": {"r²SCAN+rVV10": 5.87, "HSE06-D3(BJ)": 7.14}, "dipole_e_Å": -0.83}, {"state": "the path's end", "is": "a minimum", "energy_eV": 0.47, "lengths_Å": {"H97–F102": 0.93, "O98–H97": 2.4, "Ge101–F102": 2.61}, "stiff_vibrations_per_cm": [4011], "bonded_neighbours_Å": {"H97": "F102 0.93", "O98": "Si74 1.63, Ge101 1.72", "Ge101": "F104 1.68, F103 1.74, O96 1.70, O98 1.72", "F102": "H97 0.93"}, "bader_charges_e": {"H97": 0.73, "O98": -1.46, "Ge101": 2.67, "F102": -0.73}, "gap_eV": {"r²SCAN+rVV10": 5.97, "HSE06-D3(BJ)": 7.2}, "dipole_e_Å": -0.69}, {"state": "the surface after the step", "is": "a minimum", "bonded_neighbours_Å": {"O98": "Si74 1.62, Ge101 1.71", "Ge101": "F104 1.69, F103 1.73, O96 1.70, O98 1.71"}, "bader_charges_e": {"O98": -1.46, "Ge101": 2.67}, "gap_eV": {"r²SCAN+rVV10": 5.95, "HSE06-D3(BJ)": 7.21}, "band_edges_from_the_vacuum_eV": {"r²SCAN+rVV10": {"highest_filled": -8.61, "lowest_empty": -2.65}, "HSE06-D3(BJ)": {"highest_filled": -9.55, "lowest_empty": -2.34}}, "dipole_e_Å": -0.7}, {"state": "the leaving gas", "is": "a molecule of HF", "lengths_Å": {"H97–F102": 0.92}, "stiff_vibrations_per_cm": [4094], "bonded_neighbours_Å": {"H97": "F102 0.92", "F102": "H97 0.92"}, "bader_charges_e": {"H97": 0.72, "F102": -0.72}, "homo_lumo_gap_eV": {"r²SCAN+rVV10": 9.73, "HSE06-D3(BJ)": 10.74}}]}, "structures": {"about": "Positions in Å of the reacting groups and the atoms that hold them, with the vacuum along +z. The slab is periodic in its plane, so two bonded atoms may be printed a cell apart. The minima and saddles are r²SCAN+rVV10's.", "the path's start": "Si74 7.38 1.79 14.81; O96 8.25 4.85 15.40; H97 6.65 2.32 16.87; O98 7.23 2.69 16.19; Ge101 8.51 4.22 16.99; F102 7.32 4.17 18.21; F103 9.67 2.95 17.07; F104 9.52 5.45 17.70", "the saddle": "Si74 7.40 1.73 14.82; O96 8.40 5.01 15.45; H97 6.40 3.28 16.60; O98 7.27 2.56 16.24; Ge101 8.27 4.02 16.82; F102 6.37 4.35 17.14; F103 9.79 3.15 16.61; F104 8.58 4.51 18.41", "the path's end": "Si74 7.37 1.76 14.84; O96 8.44 5.02 15.46; H97 5.31 4.06 16.44; O98 7.21 2.60 16.22; Ge101 8.20 3.92 16.73; F102 5.77 4.86 16.55; F103 9.79 3.23 16.88; F104 7.87 4.47 18.29"}, "run_times": ["search for the lowest product with the learned potential PET-MAD and D3(BJ), 2 runs (104 to 106 atoms): 786 to 820 s each on 16 vCPUs (AMD EPYC).", "first guesses at the step's saddles with the learned potential PET-MAD and D3(BJ), 2 runs (104 to 106 atoms): 549 to 581 s each on 16 vCPUs (AMD EPYC).", "relaxations with a learned potential, and not DFT, 2 runs (102 to 104 atoms): 14 to 36 s each on one shared H100.", "checks of the proposed structures with the learned potential PET-MAD and D3(BJ), 3 runs (104 to 106 atoms): 39 to 91 s each on 8 vCPUs (AMD EPYC, Intel Xeon).", "r²SCAN+rVV10 relaxation in our DFT code, with the learned potential PET-MAD choosing the steps, 11 runs (101 to 104 atoms): 34 to 401 s each on 16 vCPUs (AMD EPYC, Intel Xeon).", "r²SCAN+rVV10 single point in our DFT code, with a search for lower electronic states, 15 runs (101 to 104 atoms): 43 to 242 s each on 16 vCPUs (AMD EPYC, Intel Xeon, Intel Xeon 6975P-C).", "r²SCAN+rVV10 relaxation of a molecule in our DFT code, with the learned potential PET-MAD choosing the steps, 2 runs (2 to 5 atoms): 32 to 73 s each on 8 vCPUs (Intel Xeon).", "r²SCAN+rVV10 single point of a molecule in our DFT code, with a search for lower electronic states, 2 runs (2 to 5 atoms): 17 to 71 s each on 8 vCPUs (AMD EPYC, Intel Xeon).", "search for the step's paths with the learned potential PET-MAD and D3(BJ) (104 atoms): 5,262 s on 16 vCPUs (AMD EPYC).", "searches for saddles and their ends with a learned potential, and not DFT, 3 runs (104 atoms): 22 to 263 s each on one shared H100.", "turning groups about their bonds, with no energies: 2 s on 4 vCPUs (Intel Xeon).", "r²SCAN+rVV10 search for saddles and their ends in our DFT code, with the learned potential PET-MAD choosing the steps (104 atoms): 930 s on 16 vCPUs (AMD EPYC).", "rev-vdW-DF2 single point of a molecule in our DFT code, with a search for lower electronic states (2 atoms): 16 s on 8 vCPUs (AMD EPYC).", "RPBE single point of a molecule in our DFT code, with a search for lower electronic states (2 atoms): 8 s on 8 vCPUs (AMD EPYC).", "HSE06-D3(BJ) single point of a molecule in our DFT code, with a search for lower electronic states (2 atoms): 22 s on 8 vCPUs (Intel Xeon).", "ωB97M-V single point of a molecule in our DFT code, with a search for lower electronic states (2 atoms): 44 s on 8 vCPUs (AMD EPYC).", "rev-vdW-DF2 single point in our DFT code, with a search for lower electronic states (104 atoms): 44 s on 16 vCPUs (Intel Xeon).", "RPBE single point in our DFT code, with a search for lower electronic states (104 atoms): 30 s on 16 vCPUs (Intel Xeon).", "HSE06-D3(BJ) single point in our DFT code, with a search for lower electronic states (104 atoms): 25 s on one H100.", "ωB97M-V single point in our DFT code, with a search for lower electronic states (104 atoms): 25 s on one H100.", "rev-vdW-DF2 single points on 3 structures in our DFT code, with a search for lower electronic states (104 atoms): 103 s on 16 vCPUs (AMD EPYC).", "RPBE single points on 3 structures in our DFT code, with a search for lower electronic states (104 atoms): 138 s on 16 vCPUs (Intel Xeon).", "HSE06-D3(BJ) single points on 3 structures in our DFT code, with a search for lower electronic states (104 atoms): 71 s on one H100.", "ωB97M-V single points on 3 structures in our DFT code, with a search for lower electronic states (104 atoms): 72 s on one H100.", "r²SCAN+rVV10 force constants by finite differences in our DFT code, 4 runs (102 to 104 atoms): 296 to 497 s each on 16 vCPUs (AMD EPYC).", "r²SCAN+rVV10 force constants by finite differences in our DFT code (2 atoms): 37 s on 8 vCPUs (AMD EPYC).", "single points of a molecule or a capped cluster in HSE06-D3(BJ), ωB97M-V, r²SCAN+rVV10, in a triple-zeta basis, in our DFT code, 5 runs (2 to 12 atoms): 8 to 22 s each on 8 vCPUs (AMD EPYC 9755, Intel Xeon).", "CCSD(T) of a molecule or a capped cluster in a triple-zeta basis, with MP2 in a quadruple-zeta one, in our DFT code, 4 runs (10 to 12 atoms): 33 to 44 s each on 16 vCPUs (AMD EPYC, Intel Xeon).", "CCSD(T) of a molecule or a capped cluster in a triple-zeta basis, with MP2 in a quadruple-zeta one, in our DFT code (2 atoms): 10 s on 8 vCPUs (Intel Xeon)."]}